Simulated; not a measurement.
{"formula": "Bi2MnRhO8", "space_group": "Cmmm", "property": "band gap", "method": {"name": "HSE06, without phonons or spin–orbit coupling", "program": "dft", "known_error": "In our tests HSE06 left no gap in two magnets that are measured to have one of about 1 eV or more."}, "notes": ["The calculation keeps the crystal's symmetry, so it could miss a gap that needs orbitals or charges to order, or atoms to pair.", "The remaining notes are on the crystal's structure and ground state.", "Without a U, r²SCAN can turn an insulating oxide or halide with moments into a metal.", "r²SCAN can give a metal moments that are too large, or that the real one lacks, and can choose the wrong order."], "values": {"band_gap_eV": 0.0}, "structure": {"cell": {"a": 6.71, "b": 6.684, "c": 6.482}, "sites": [["Bi", "4k", 0, 0, 0.248], ["Mn", "2b", 0.5, 0, 0], ["Rh", "2c", 0.5, 0, 0.5], ["O", "4g", 0.2128, 0, 0], ["O", "4h", 0.2046, 0, 0.5], ["O", "8n", 0, 0.323, 0.2383]], "relaxed_in": "r²SCAN", "starting_structure": "a calculated one from the Alexandria database"}, "ground_state": {"method": "r²SCAN", "program": "dft", "energy_above_hull_meV_per_atom": 169, "band_gap_eV": 0.0, "band_gap_with_spin_orbit_eV": 0.0, "magnetic_order": "antiferromagnetic"}, "run_times": {"this_property": ["HSE06 single point with band energies, 2 runs (24 atoms, 54 k-points, bands at 11 k-points, spin-polarised): 83 to 85 s each on 16 vCPUs (AMD EPYC).", "PBEsol+U single point, 6 runs (24 atoms, 3×3×3 k-mesh, spin-polarised): 12 to 21 s each on 4 vCPUs (AMD EPYC), summing to 1.7 min.", "PBEsol+U search for the lowest filling of the orbitals (24 atoms, 3×3×3 k-mesh, spin-polarised, light settings): 38 s on 4 vCPUs (AMD EPYC).", "Together these used 54 vCPU-minutes."]}}